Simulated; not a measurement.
{"formula": "Bi4InTe7", "space_group": "P-3m1", "property": "Bader charges", "method": {"name": "r²SCAN+rVV10, with Bader's analysis of the density", "program": "our DFT code", "known_error": "In our tests on over 100 crystals, our DFT code's and VASP's mean charges of an element differed by 0.01 e in the median, and by about 0.3 e at most, in perchlorates, where our DFT code's match a calculation with all the electrons."}, "notes": ["Sites are numbered by element in the order of the structure's list, and are given only where an element's atoms differ by 0.05 e or more.", "A Bader charge is not an oxidation state: in a salt it's usually smaller, and in an alloy it also counts how the atoms share the space.", "Our own script averages the atoms' charges, and gives any maximum of the density on a bond between two like atoms of a non-metal or metalloid to those atoms.", "Electrons between the atoms, as in an electride, count as an atom's unless the density has a maximum there.", "The values leave out spin–orbit coupling."], "structure": {"cell": {"a": 4.373, "c": 24.659}, "sites": [["Bi", "2d", "1/3", "2/3", 0.1568], ["Bi", "2d", "1/3", "2/3", 0.4168], ["In", "1a", 0, 0, 0], ["Te", "1b", 0, 0, 0.5], ["Te", "2c", 0, 0, 0.227], ["Te", "2d", "1/3", "2/3", 0.6532], ["Te", "2d", "1/3", "2/3", 0.9274]], "relaxed_in": "r²SCAN+rVV10", "starting_structure": "a calculated one from the Alexandria database"}, "values": {"mean_charges_e": {"Bi": 0.75, "In": 0.72, "Te": -0.53}, "charges_of_unlike_sites_e": {"Te1": -0.67, "Te2": -0.42, "Te3": -0.43, "Te4": -0.68}, "mean_basin_volumes_Å3": {"Bi": 27.4, "In": 22.7, "Te": 39.5}}, "ground_state": {"method": "r²SCAN+rVV10", "program": "our DFT code", "energy_above_hull_meV_per_atom": 19, "magnetic_order": "none"}, "notes_on_the_results": {"notes": ["The remaining notes are on the crystal's structure and ground state.", "Spin–orbit coupling takes the ground state's density of states at the Fermi level from 0.33 to 0.41 per eV per atom."]}, "run_times": {"this_property": ["Our DFT code, r²SCAN+rVV10 single point with Bader charges (12 atoms, 242 k-points): 17 s on 16 vCPUs (AMD EPYC)."]}}